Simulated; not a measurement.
{"formula": "BaPdPtGa", "space_group": "R3m", "property": "electric field gradients and quadrupole couplings", "method": {"name": "r²SCAN", "program": "our DFT code", "known_error": "These runs use's own PAW data, which differ from the ground state's."}, "notes": ["The gradients are for atoms at rest. Vzz is the tensor's principal value of largest size. A coupling is the size of eQVzz/h, for the isotope's tabulated quadrupole moment Q (Stone, IAEA, INDC(NDS)-0833, 2021).", "Spin–orbit coupling is left out, which can move the gradients at and beside Pt. In our tests it moved some heavy elements' by next to nothing, and Bi's in Bi₂Se₃ by over half.", "We haven't compared a gradient at Pt with measurement, so the known error doesn't cover it."], "caution": "Some of these results are doubtful; see the notes after them.", "values": {"sites": {"Ba": {"Vzz_1e21_V_per_m2": -16.5, "asymmetry": 0.0, "isotope": "137Ba", "quadrupole_coupling_size_MHz": 94.4, "highest_NQR_line_MHz": 47.2}, "Pd": {"Vzz_1e21_V_per_m2": 8.36, "asymmetry": 0.0, "isotope": "105Pd", "quadrupole_coupling_size_MHz": 133, "highest_NQR_line_MHz": 40.0}, "Pt": {"Vzz_1e21_V_per_m2": 22.2, "asymmetry": 0.0, "Vzz_axis": "along c"}, "Ga": {"Vzz_1e21_V_per_m2": 10.2, "asymmetry": 0.0, "isotope": "69Ga", "quadrupole_coupling_size_MHz": 42.1, "highest_NQR_line_MHz": 21.1}}}, "structure": {"cell": {"a": 4.406, "c": 16.836}, "sites": [["Ba", "3a", 0, 0, 0], ["Pd", "3a", 0, 0, 0.1961], ["Pt", "3a", 0, 0, 0.8016], ["Ga", "3a", 0, 0, 0.4941]], "relaxed_in": "r²SCAN", "starting_structure": "a calculated one from the Alexandria database"}, "ground_state": {"method": "r²SCAN", "program": "our DFT code", "energy_above_hull_meV_per_atom": 42, "magnetic_order": "none"}, "notes_on_the_results": {"notes": ["By Löwdin's projections in our DFT code, Pt's d orbitals hold 9.09 electrons, and dxy + dx²−y² − (dxz + dyz)/2 − dz² is −0.13, with z along the axis of Vzz. These counts move charge from anions to cations, so they compare only between sites with like neighbours, and to about 0.03 electron. A positive imbalance makes Vzz more positive, but uneven p orbitals, which aren't counted, often outweigh it.", "The gradient at Pd and Pt is what is left of large parts that cancel. In our repeats of gradients over 0.3 × 10²¹ V/m² that passed our other checks, our DFT code's and VASP's sizes differed by over a quarter at 3 of 36 sites of Pd.", "At Ba, Pd and Ga, a coarser mesh of k-points may change the gradient by up to a quarter, or by 0.04 × 10²¹ V/m² where it is small."]}, "run_times": {"this_property": ["Our DFT code, r²SCAN single point with electric field gradients (4 atoms, 12,800 k-points): 6.7 min on 4 vCPUs (Intel Xeon).", "Our DFT code, r²SCAN single point with electric field gradients on a coarser k-mesh as a check (4 atoms, 5,324 k-points): 99 s on 4 vCPUs (Intel Xeon).", "Our DFT code, r²SCAN single point (4 atoms, 2,560 k-points): 33 s on 4 vCPUs (AMD EPYC).", "Together these used 35 vCPU-minutes."]}}